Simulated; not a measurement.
{"formula": "Zr3Hg", "space_group": "Pm-3n", "property": "electron–phonon coupling and superconductivity", "method": {"name": "Harmonic phonons and their coupling to the electrons by linear response in PBEsol, with spin–orbit coupling, and then the isotropic Eliashberg equations, with an assumed μ* of 0.13, the conventional value (arXiv:cond-mat/9604124), which we take at the phonons' root mean square energy", "program": "our DFT code", "known_error": "In our tests on 11 heavy superconductors it gave 0.4 to 3.4 times the measured transition temperatures, and typically 0.8 times."}, "notes": ["The mesh of phonons stands for a supercell 11 Å wide. The electrons' smearing of 0.4 eV, with which the phonons were calculated, can hide a weak charge-density wave. For the sums over the Fermi surface, the phonons and their coupling were interpolated onto a much denser mesh.", "A transition temperature of zero means that none was found down to 0.1 K.", "It's in PBEsol since we don't run r²SCAN's linear response with spin–orbit coupling."], "caution": "Some of these results are doubtful; see the notes after them.", "values": {"electron_phonon_coupling_lambda": 0.29, "lambda_by_the_element_that_moves": {"Zr": 0.23, "Hg": 0.07}, "three_lowest_branches_share_of_lambda_percent": 12, "most_strongly_coupled_share_of_the_zone_that_gives_half_of_lambda_percent": 44, "superconducting_temperature_K": 0.0, "superconducting_temperature_at_other_mu_star_K": {"0.10": 0, "0.16": 0}, "superconducting_temperature_anisotropic_K": 0.0, "sommerfeld_coefficient_with_phonon_enhancement_mJ_per_K2_per_mol_of_formula_units": 8.2, "states_of_both_spins_at_fermi_level_per_eV_per_atom": 0.67, "plasma_energy_eV": 3.6, "root_mean_square_fermi_speed_1e6_m_per_s": 0.39, "coupling_weighted_logarithmic_mean_phonon_energy_meV": 15, "coupling_weighted_root_mean_square_phonon_energy_meV": 17, "lambda_times_mean_square_phonon_energy_meV2": 85, "phonon_energy_below_which_half_of_lambda_lies_meV": 16, "highest_phonon_energy_meV": 31}, "structure": {"cell": {"a": 5.584}, "sites": [["Zr", "6c", 0.25, 0, 0.5], ["Hg", "2a", 0, 0, 0]], "relaxed_in": "r²SCAN", "starting_structure": "a measured one from the Crystallography Open Database"}, "ground_state": {"method": "r²SCAN", "program": "our DFT code", "energy_above_hull_meV_per_atom": 0, "magnetic_order": "none"}, "notes_on_the_results": {"notes": ["The values aren't for the structure given, but for the one to which it relaxes again in PBEsol without spin–orbit coupling, where its volume is 3.5% smaller.", "The density of states is averaged over much less than 0.1 eV, and a mean over that range differs from it.", "With an eighth of the points on the mesh for the Fermi surface, λ comes out within 1%. The full mesh's density of states is within 3% of the converged one. The phonons' own mesh wasn't refined.", "The remaining notes are on the crystal's structure and ground state.", "Only estimates put some other structures of this formula higher, so one may still be lower. They rest partly on a stored DFT result in VASP's r²SCAN+D4, shifted by a fit to the scale of our DFT code's r²SCAN, and partly on a structure that a learned potential relaxed, and DFT didn't."]}, "run_times": {"this_property": ["Our DFT code, PBEsol single point, 2 runs (8 atoms): 5 s (54 k-points) and 9 s (9×9×9 k-mesh) on 4 vCPUs (AMD EPYC).", "Our DFT code, PBEsol relaxation (8 atoms, 256 k-points, 5 steps): 11 s on 4 vCPUs (AMD EPYC).", "Our DFT code, PBEsol+SOC DFPT electron–phonon coupling with its ground state, Boltzmann resistivity and Eliashberg equations (8 atoms, 6×6×6 k-mesh, 2×2×2 q-mesh, 16×16×16 fine k- and q-mesh): 19 min on 60 vCPUs (Intel Xeon).", "Together these used 19 vCPU-hours."]}}